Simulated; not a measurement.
{"formula": "KTaO3", "space_group": "Pm-3m", "property": "relaxed structure and ground state", "method": {"name": "LDA", "program": "dft", "in_general": "The crystal is relaxed with density functional theory in a plane-wave PAW code, using LDA, the local density approximation, with spin. DFT starts from a learned potential's guess (PET-MAD or PET-OMat) where that lies near the starting structure, and from the starting structure too where the guess goes far. A few collinear magnetic orders are tried wherever a moment survives, and the relaxation keeps the starting symmetry unless such an order lowers it. All this is at 0 K, for perfectly ordered crystals, without zero-point energy, spin–orbit coupling, a Hubbard U or long-range dispersion forces.", "caveats": ["Its PAW files were made for PBE, and in tests two programs' LDA formation energies typically differed by 0.01 eV per atom, and by 0.02 in oxides."]}, "values": {"volume_Å3_per_atom": 12.35, "density_g_per_cm3": 7.21, "formation_energy_eV_per_atom": -3.02, "band_gap_eV": 2.13, "least_direct_gap_eV": 2.72, "magnetic_order": "none"}, "structure": {"cell": {"a": 3.952}, "sites": [["K", "1a", 0, 0, 0], ["Ta", "1b", 0.5, 0.5, 0.5], ["O", "3c", 0, 0.5, 0.5]], "relaxed_in": "LDA", "starting_structure": "a measured one from the Crystallography Open Database", "before_relaxation": {"space_group": "Pm-3m", "cell": {"a": 3.988}, "sites": [["K", "1a", 0, 0, 0], ["Ta", "1b", 0.5, 0.5, 0.5], ["O", "3c", 0, 0.5, 0.5]]}}, "measured": ["Measured at 298 K: a = 3.988 Å (Zhurova et al., Acta Crystallographica B, 2000; COD 2102087). The relaxed volume is 2.7% smaller."], "notes_on_the_results": {"notes": ["Relaxed KTaO₃: space group Pm-3m, 5 atoms in the primitive cell, 12.35 Å³ per atom, 7.21 g/cm³", "Neighbours: K has 12 O at 2.79 Å [KO₁₂ cuboctahedron]. Ta has 6 O at 1.98 Å [TaO₆ octahedron]. O has 2 Ta at 1.98 Å (180° apart) and 4 K at 2.79 Å. The shortest K–Ta distance is 3.42 Å, K–K 3.95 Å and Ta–Ta 3.95 Å.", "Formation energy: −3.020 eV per atom, from bcc K (space group Im-3m), bcc Ta (space group Im-3m) and O₂ molecules.", "Magnetism: no moments survive from a start with parallel spins.", "Band gap (LDA): 2.13 eV, indirect, from R to Γ. The least direct gap is 2.72 eV, at Γ."]}, "run_times": {"this_calculation": ["LDA single point, 2 runs (5 atoms): 4 s (128 k-points, spin-polarised) and 4 s (686 k-points) on 4 vCPUs (Intel Xeon).", "LDA relaxation (5 atoms, 128 k-points, 4 steps): 2 s on 4 vCPUs (AMD EPYC).", "LDA single point with band energies, 2 runs (5 atoms, 128 k-points): 3 s (bands at 4 k-points) and 4 s (bands at 44 k-points) on 4 vCPUs (Intel Xeon).", "Together these used 68 vCPU-seconds."]}}